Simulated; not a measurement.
{"formula": "Sr2CeS4", "space_group": "Pbam", "property": "refractive index and optical absorption", "method": {"name": "r²SCAN+rVV10 by independent particles, moved to HSE06's gap, without excitons, local fields, phonons or spin–orbit coupling", "program": "dft", "known_error": "In our tests on 54 crystals with direct gaps over 1.2 eV, it missed the refractive index measured below the gap by 3% on average, while Abbe numbers were about a quarter too high, and absorption near the edge was often only half the measured."}, "notes": ["r²SCAN+rVV10 misplaces the f levels of Ce, so the transitions from or to them are unreliable.", "The onsets share the error of HSE06's gap. In our three tests on gaps that end in an empty f level, HSE06 without spin–orbit coupling lay 0 to 1.1 eV above the measured optical gap.", "Coordinates of k are in the reciprocal axes of the conventional cell.", "The remaining notes are on the crystal's structure and ground state.", "r²SCAN leaves the 4f electron of trivalent Ce at the Fermi level, which can make an insulator a metal. A partly filled 4f shell has several states in r²SCAN, and a calculation can end in one that is up to 0.1 eV per atom above the lowest.", "The gap in r²SCAN+rVV10 is typically 20 to 30% too narrow, by our tests."], "caution": "Some of these results are doubtful; see the notes after them.", "values": {"refractive_index_at_long_wavelengths": 2.34, "electronic_permittivity": 5.49, "refractive_index_at_589_nm": 2.57, "refractive_index_at_589_nm_by_polarisation": {"along a": 2.49, "along b": 2.62, "along c": 2.6}, "birefringence_at_long_wavelengths": 0.084, "birefringence_at_589_nm": 0.135, "abbe_number": null, "onset_of_direct_absorption_at_1_per_μm_eV": 2.48, "onset_above_band_gap_eV": 0.2, "onset_of_direct_absorption_at_10_per_μm_eV": 2.9, "direct_absorption_at_589_nm_per_μm": 0, "efficiency_of_an_ideal_solar_cell_0.5_μm_thick_by_direct_absorption_percent": 12.0}, "structure": {"cell": {"a": 7.352, "b": 11.97, "c": 4.243}, "sites": [["Sr", "4g", 0.0842, 0.3166, 0], ["Ce", "2b", 0, 0, 0.5], ["S", "4g", 0.2316, 0.0482, 0], ["S", "4h", 0.1358, 0.7937, 0.5]], "relaxed_in": "r²SCAN+rVV10", "starting_structure": "a calculated one from the Alexandria database"}, "ground_state": {"method": "r²SCAN+rVV10", "program": "dft", "energy_above_hull_meV_per_atom": 22, "magnetic_order": "none"}, "notes_on_the_results": {"notes": ["Every transition is moved up by 1.03 eV, which makes the least direct gap 2.39 eV, as in HSE06. The band gap in HSE06 is 2.28 eV, and without phonons nothing is absorbed between the two.", "The transition across r²SCAN+rVV10's least direct gap, at a point near k = (0.16, 0.24, 0), is forbidden or nearly so: its Kane energy 2|p|²/m is under 0.01 eV. The first transition at that point whose mean Kane energy is 1 eV or more lies 2.75 eV higher.", "The polarisations' onsets lie close together: their spread, from where one reaches 1 per μm to where all do, is 0.04 eV.", "Up to 9 eV, the mean ε₂, smoothed by 0.1 eV, has peaks of 5.3 at 3.6 eV and 5.1 at 5.9 eV.", "The mean index rises by 0.3840 from 656 to 486 nm, for an Abbe number of 4.1, which doesn't count, since the crystal absorbs at or near those wavelengths.", "Sunlight (AM1.5G) offers 9.2 mA/cm² above the band gap of 2.28 eV, of which a film 500 nm thick on a mirror, with no reflection at its front, absorbs 6.6 by direct transitions. With only the radiative loss of a perfect absorber with that gap, a film's efficiency would be 12.0%.", "Spin–orbit coupling, which is left out, narrows the least direct gap by 0.06 eV, and may move the onsets by as much.", "The remaining notes are on the crystal's structure and ground state.", "Its Ce comes out tetravalent, with no moment, which is doubtful in a compound without N, O, F or Cl: in our tests Ce was trivalent in all 30 such compounds that had a gap and a measured structure, though most of their formulas ask for that. So the real crystal, if it exists, may have moments on Ce, and then a narrower gap or none, whatever the method's usual error."]}, "run_times": {"this_property": ["HSE06 single point with band energies (14 atoms, 48 k-points, bands at 2 k-points): 94 s on 32 vCPUs (Intel Xeon).", "r²SCAN+rVV10 single point with independent-particle optics (14 atoms, 48 k-points, 24-point k-mesh for the optics, 168 bands, k·p interpolation between the k-points): 2.0 min on 4 vCPUs (Intel Xeon).", "r²SCAN+rVV10 single point with independent-particle optics (14 atoms, 48 k-points, 1 k-point for the optics, 66 empty bands): 56 s on 4 vCPUs (Intel Xeon).", "Together these used 62 vCPU-minutes."]}}